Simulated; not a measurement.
{"formula": "MoMnGe", "space_group": "I4/mmm", "property": "electric field gradients and quadrupole couplings", "method": {"name": "r²SCAN", "program": "dft", "known_error": "In our tests on 74 crystals, none a known magnet or with a U, 83 quadrupole couplings lay typically 10% from the measured ones, but small ones can be far off, and in four salts with nearly degenerate d orbitals Fe's Mössbauer splittings were mostly 1.6 to 3 times too large."}, "notes": ["The gradients are for atoms at rest. Vzz is the tensor's principal value of largest size. A coupling is the size of eQVzz/h, for the isotope's tabulated quadrupole moment Q (Stone, IAEA, INDC(NDS)-0833, 2021).", "The gradients are those of the magnetic state, whose order, uneven filling of the orbitals or slight distortion can give a site a gradient or an asymmetry that the structure's symmetry forbids. Where it makes a site's atoms differ, the largest is given. An NQR line leaves out the hyperfine field of that order, which would split it.", "The remaining notes are on the crystal's structure and ground state.", "r²SCAN can give a metal moments that are too large, or that the real one lacks, and can choose the wrong order.", "r²SCAN's large moments on Mn made several metals' volumes over 5% too large in our tests."], "caution": "Some of these results are doubtful; see the notes after them.", "structure": {"cell": {"a": 3.664, "c": 13.093}, "sites": [["Mo", "4e", 0, 0, 0.1622], ["Mn", "4c", 0, 0.5, 0], ["Ge", "4e", 0, 0, 0.3608]], "relaxed_in": "r²SCAN", "starting_structure": "a calculated one from the Alexandria database"}, "values": {"sites": {"Mo": {"Vzz_1e21_V_per_m2": -8.98, "asymmetry": 0.0, "isotope": "95Mo", "quadrupole_coupling_size_MHz": 4.78, "highest_NQR_line_MHz": 1.43}, "Mn": {"Vzz_1e21_V_per_m2": -4.0, "asymmetry": 0.86, "Vzz_axis": "at right angles to c", "isotope": "55Mn", "quadrupole_coupling_size_MHz": 31.9, "highest_NQR_line_MHz": 8.64}, "Ge": {"Vzz_1e21_V_per_m2": 1.05, "asymmetry": 0.0, "isotope": "73Ge", "quadrupole_coupling_size_MHz": 4.98, "highest_NQR_line_MHz": 0.83}}}, "ground_state": {"method": "r²SCAN", "program": "dft", "energy_above_hull_meV_per_atom": 112, "magnetic_order": "antiferromagnetic"}, "notes_on_the_results": {"notes": ["By Löwdin's projections, Mn's d orbitals hold 5.70 electrons, and dxy + dx²−y² − (dxz + dyz)/2 − dz² is −0.04, with z along the axis of Vzz. These counts move charge from anions to cations, so they compare only between sites with like neighbours, and to about 0.03 electron. A positive imbalance makes Vzz more positive, but uneven p orbitals, which aren't counted, often outweigh it.", "At Mo and Ge, a coarser mesh of k-points may change the gradient by up to a quarter, or by 0.04 × 10²¹ V/m² where it is small.", "Where the asymmetry is near 1, Vzz's sign and axis say little."]}, "run_times": {"this_property": ["r²SCAN single point with electric field gradients, 2 runs (12 atoms, spin-polarised): 13 s (484 k-points) and 28 s (1,152 k-points) on 16 vCPUs (AMD EPYC).", "r²SCAN single point (12 atoms, 484 k-points, spin-polarised): 24 s on 16 vCPUs (Intel Xeon).", "Together these used 17 vCPU-minutes."]}}